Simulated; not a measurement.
{"formula": "C6H4CuN6O4", "space_group": "C2/m", "property": "one free layer's structure and bands, and the energy to peel it off the crystal", "method": {"name": "r²SCAN+rVV10, with HSE06 for the gap that is marked so", "program": "dft", "known_error": "Layers with moments or a Hubbard U are all but untested against measurement, and in our tests of r²SCAN+rVV10 on others its exfoliation energies lay within the wide scatter of measurements for three crystals and 35% under the one measurement for a fourth, the gaps of 11 monolayers were on average a fifth narrower than tunnelling spectra give on a substrate (which itself narrows them), and the ionisation energies of three dichalcogenides were within 0.15 eV of the usual values on a substrate, so that with the narrow gaps their affinities came out 0.4 to 0.6 eV too large, while wide-gap BN's ionisation energy was 1.5 eV too small. Those tests were all without HSE06."}, "notes": ["X lies along the layer's a, and Y along its b.", "Here k is in the reciprocal vectors of the layer's cell.", "The layer's values leave out spin–orbit coupling.", "The free layer keeps the order of spins that it has within the crystal, and no other was tried.", "The shortest contact between the crystal's layers is O–H.", "The layer was relaxed with about 14 Å of vacuum between its images, keeping its symmetry, and wasn't tested for distortions or unstable vibrations. Its cell is converged to about 0.3% by its stress, with any steps made between relaxations in fixed cells.", "The space group and the ground state are the bulk crystal's, as are the sizes of the errors in the later notes, though their warnings about the method hold for the layer too.", "The remaining notes are on the crystal's structure and ground state.", "Without a U, the gap in r²SCAN+rVV10 of a compound with moments on an open d shell can be several times too narrow.", "r²SCAN+rVV10 can choose the wrong magnetic order, or give one to a crystal that really has none."], "caution": "Some of these results are doubtful; see the notes after them.", "values": {"exfoliation_energy_meV_per_Å2": 22.0, "exfoliation_energy_meV_per_atom": 29, "layer_band_gap_eV": 1.82, "layer_gap_is_direct": null, "layer_least_direct_gap_eV": 1.82, "layer_least_direct_gap_at": "a point near k = (0.23, 0.5)", "layer_band_gap_hse06_eV": 3.47, "layer_ionisation_energy_eV": 7.91, "layer_electron_affinity_eV": 6.1, "layer_magnetic_order": "antiferromagnetic", "layer_thickness_between_outermost_nuclei_Å": 11.18, "layer_strain_when_freed_percent": {"least": -0.4, "greatest": 1.4}, "layer_spacing_in_the_crystal_Å": 8.94, "shortest_contact_between_layers_Å": 2.45}, "structure": {"free_layer": {"layer_group_in_its_standard_setting": "p2_1/m11", "cell": {"a": 7.289, "b": 7.607, "gamma": 90.0}, "columns": ["element", "x", "y", "height_Å", "moment_within_its_sphere_μB"], "atoms": [["Cu", 0.0, 0.0, 0.0, -0.64], ["Cu", 0.0, 0.5, 0.0, 0.64], ["C", 0.0669, 0.75, -3.605, 0.0], ["C", 0.0585, 0.6042, -2.774, 0.0], ["C", 0.0585, 0.8958, -2.774, 0.0], ["C", 0.4734, 0.25, -1.218, 0.0], ["C", 0.361, 0.1036, -1.017, 0.0], ["C", 0.361, 0.3964, -1.017, 0.0], ["C", 0.639, 0.6036, 1.017, 0.0], ["C", 0.639, 0.8964, 1.017, 0.0], ["C", 0.5266, 0.75, 1.218, 0.0], ["C", 0.9415, 0.1042, 2.774, 0.0], ["C", 0.9415, 0.3958, 2.774, 0.0], ["C", 0.9331, 0.25, 3.605, 0.0], ["O", 0.0869, 0.6067, -5.588, 0.0], ["O", 0.0869, 0.8933, -5.588, 0.0], ["O", 0.7433, 0.1068, -1.522, 0.0], ["O", 0.7433, 0.3932, -1.522, 0.0], ["O", 0.2567, 0.6068, 1.522, 0.0], ["O", 0.2567, 0.8932, 1.522, 0.0], ["O", 0.9131, 0.1066, 5.588, 0.0], ["O", 0.9131, 0.3933, 5.588, 0.0], ["N", 0.0811, 0.75, -5.032, 0.0], ["N", 0.0465, 0.6604, -1.511, 0.05], ["N", 0.0465, 0.8396, -1.511, -0.05], ["N", 0.6634, 0.25, -1.448, 0.0], ["N", 0.1947, 0.1603, -0.693, -0.05], ["N", 0.1947, 0.3397, -0.693, 0.05], ["N", 0.8053, 0.6603, 0.693, 0.05], ["N", 0.8053, 0.8397, 0.693, -0.05], ["N", 0.3366, 0.75, 1.448, 0.0], ["N", 0.9535, 0.1604, 1.511, -0.05], ["N", 0.9535, 0.3396, 1.511, 0.05], ["N", 0.9189, 0.25, 5.032, 0.0], ["H", 0.059, 0.0333, -3.029, 0.0], ["H", 0.059, 0.4667, -3.029, 0.0], ["H", 0.393, 0.534, -1.104, 0.0], ["H", 0.393, 0.966, -1.104, 0.0], ["H", 0.607, 0.034, 1.104, 0.0], ["H", 0.607, 0.466, 1.104, 0.0], ["H", 0.941, 0.5333, 3.029, 0.0], ["H", 0.941, 0.9667, 3.029, 0.0]], "relaxed_in": "r²SCAN+rVV10"}, "bulk_crystal": {"cell": {"a": 18.744, "b": 7.639, "c": 7.187, "beta": 107.51}, "sites": [["Cu", "4e", 0.25, 0.25, 0], ["C", "4i", 0.0476, 0, 0.7783], ["C", "4i", 0.3169, 0, 0.5309], ["C", "8j", 0.0943, 0.1457, 0.822], ["C", "8j", 0.1939, 0.354, 0.5917], ["O", "8j", 0.0632, 0.1424, 0.3385], ["O", "8j", 0.1667, 0.3575, 0.1825], ["N", "4i", 0.031, 0, 0.3035], ["N", "4i", 0.3293, 0, 0.7328], ["N", "8j", 0.1645, 0.0895, 0.8876], ["N", "8j", 0.2113, 0.4104, 0.7742], ["H", "8j", 0.0805, 0.2828, 0.8092], ["H", "8j", 0.1879, 0.2173, 0.5536]], "relaxed_in": "r²SCAN+rVV10", "starting_structure": "a measured one from the Crystallography Open Database"}}, "ground_state": {"method": "r²SCAN+rVV10", "program": "dft", "energy_above_hull_meV_per_atom": 557, "magnetic_order": "antiferromagnetic"}, "notes_on_the_results": {"notes": ["The layer's gap comes out indirect, with its valence top at S and its conduction bottom at Y, but by under 0.1 eV, too little for the method to settle.", "In HSE06, by the DFT code, at the same positions and without spin–orbit coupling, the layer's gap is 3.47 eV. The crystal's gap in HSE06 is 3.69 eV."]}, "run_times": {"this_property": ["r²SCAN+rVV10 single point, 11 runs (42 atoms, spin-polarised): from 16 s (36 k-points) to 32 s (12 k-points, cell with vacuum) on 16 vCPUs (AMD EPYC), summing to 4.0 min.", "r²SCAN+rVV10 relaxation in a fixed cell, 6 runs (42 atoms, spin-polarised): from 46 s (12 k-points, cell with vacuum, 6 steps) to 86 s (12 k-points, cell with vacuum, 11 steps) on 16 vCPUs (AMD EPYC), summing to 5.9 min.", "r²SCAN+rVV10 single point with band energies, 2 runs (42 atoms, 12 k-points, spin-polarised, cell with vacuum): 64 s (bands at 31 k-points) and 68 s (bands at 42 k-points) on 16 vCPUs (AMD EPYC).", "HSE06 single point with band energies (42 atoms, 9 k-points, bands at 3 k-points, spin-polarised, cell with vacuum): 1.8 min on 32 vCPUs (AMD EPYC).", "HSE06 single point with band energies (42 atoms, 16 k-points, bands at 5 k-points, spin-polarised): 71 s on 16 vCPUs (AMD EPYC).", "Together these used 4.5 vCPU-hours."]}}